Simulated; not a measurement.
{"property": "migration barrier of a dopant or an impurity", "host": "Ni", "host_structure": "fcc", "guest": "Mn", "defect": "Mn on a site of Ni, paired with a vacancy of Ni", "definition": "The highest point of the lowest path that was found on which the guest can travel without end in at least one direction, counted from the defect's lowest form (a form is a relaxed local minimum). As for diffusion in equilibrium, the path needn't pass through that form, though a guest that starts there has to get out of it first. Only paths on which the vacancy stays within 3.5 Å of the guest's site count, so the path has any way that the vacancy needs round the guest as well as their exchange. It leaves out the energy to form the vacancy.", "method": "Plane-wave PAW DFT in our DFT code, on the host's r²SCAN lattice, with the supercell fixed and all atoms free. Forms were relaxed from many starts and joined by climbing-image elastic bands, in r²SCAN at 420 eV, in 108 sites with 2×2×2 k-points. In all it took 13 relaxations and 9 bands in r²SCAN. r²SCAN's barrier is from single points on the deciding structures, at 520 eV with 5×5×5 k-points. The moments were free, from one start in which none was reversed. There is no zero-point, thermal, spin–orbit or added dispersion term.", "known_errors": "r²SCAN missed 10 measured activation energies of solutes in Cu and Al by 0.23 eV on average (at worst 0.56 too low). No other host was checked. The search can miss a lower form or path. A second one, with other random starts and twice the effort, moved 3 of 97 barriers by over 0.1 eV. VASP, on the same structures, came within 0.02 eV of 18 r²SCAN barriers of closed-shell defects in hosts with a gap, on average, and 0.11 at worst.", "migration_barrier_eV": {"r2SCAN": 1.23}, "r2SCAN_barrier_is_for_travel": "in all three dimensions", "highest_hop_in_which_the_guest_moves": {"top_over_the_lowest_form_eV": {"r2SCAN": 0.81}, "top_over_its_own_lower_end_in_r2SCAN_as_relaxed_eV": 0.75}, "diffusion_by_thermal_vacancies": {"about": "The activation energy is the formation energy, less the binding (positive if they attract), plus the migration barrier, all in r²SCAN.", "r2SCAN_vacancy_formation_eV": 1.52, "r2SCAN_binding_of_the_lowest_pair_eV": 0.01, "r2SCAN_activation_energy_eV": 2.74}, "directions": {"about": "These are r²SCAN's as relaxed, and those by extent count from form A. Directions and planes are in the conventional cell, and stand for their equivalents, which together may span more dimensions than one path does. All but the lowest had a lighter search, and so are upper bounds.", "r2SCAN_barriers_by_extent_of_travel_eV": {"in all three dimensions": 1.18}}, "path": {"about": "Structures and energies here are r²SCAN's as relaxed, before the final single points, and energies count from form A. A letter stands for all of a form's copies by symmetry, and a hop may be taken either way. Up to five of the lowest forms are listed, with those on the path. Other atoms than those named may lie well off their sites.", "forms": {"A": {"r2SCAN_energy_eV": 0.0, "is": "Mn on a site of Ni, with a site of Ni empty 2.5 Å from its own. Nearest to the guest are 11 Ni at 2.44 to 2.58 Å."}, "B": {"r2SCAN_energy_eV": 0.08, "is": "Mn on a site of Ni, with a site of Ni empty 3.5 Å from its own. Nearest to the guest are 12 Ni at 2.47 to 2.49 Å."}}, "hops": [{"hop": 1, "between": ["A", "B"], "largest_moves": "Ni by 2.4 Å", "r2SCAN_energies_along_it_eV": [0.0, 0.26, 0.95, 1.18, 0.92, 0.32, 0.08], "is_the_highest": true, "its_moments_or_occupations_change_on_the_way": true}, {"hop": 2, "between": ["A", "A"], "largest_moves": "Mn by 2.2 Å", "r2SCAN_energies_along_it_eV": [0.0, 0.18, 0.6, 0.75, 0.57, 0.19, 0.0]}], "a_sequence_of_hops_that_repeats": [1, 1, 2], "at_the_highest_saddle": "Nearest to the guest are 12 Ni at 2.44 to 2.66 Å."}, "r2SCAN_as_relaxed_by_sites_in_the_supercell_eV": {"108": 1.18}, "structures": {"about": "The cells are the host's r²SCAN ones. The atoms are those within 4.5 Å of the guest, in Å from it, as r²SCAN relaxed them. The saddle needn't lie beside the lowest form.", "space_group": "Fm-3m (225)", "conventional_cell_ang": [[3.478, 0.0, 0.0], [0.0, 3.478, 0.0], [0.0, 0.0, 3.478]], "supercell_ang": [[0.0, -10.433, 0.0], [-10.433, 0.0, 0.0], [0.0, 0.0, -10.433]], "lowest_form": ["Mn 0.00 0.00 0.00", "Ni -1.67 -0.07 -1.77", "Ni 0.07 1.67 -1.77", "Ni 0.07 1.67 1.78", "Ni -1.67 -0.07 1.78", "Ni -1.67 -1.82 0.00", "Ni 1.82 1.67 0.00", "Ni 0.08 -1.83 -1.74", "Ni 1.83 -0.08 -1.74", "Ni 1.83 -0.08 1.74", "Ni 0.08 -1.83 1.74", "Ni 1.82 -1.82 0.00", "Ni -3.34 -0.06 0.00", "Ni 0.06 3.34 0.00", "Ni 0.09 -0.09 -3.47", "Ni 0.09 -0.09 3.47", "Ni 3.56 -0.08 0.00", "Ni 0.08 -3.56 0.00", "Ni -1.65 3.37 -1.72", "Ni -3.37 1.65 -1.72", "Ni -1.65 3.37 1.72", "Ni -3.37 1.65 1.72", "Ni -1.66 1.66 -3.47", "Ni -1.66 1.66 3.48", "Ni -3.39 -1.82 -1.74", "Ni 1.82 3.39 -1.74", "Ni -3.39 -1.82 1.74", "Ni 1.82 3.39 1.74", "Ni 1.83 1.65 -3.48", "Ni -1.65 -1.83 -3.48", "Ni -1.65 -1.83 3.48", "Ni 1.83 1.65 3.48", "Ni -1.65 -3.57 -1.73", "Ni 3.57 1.65 -1.73", "Ni 3.57 1.65 1.74", "Ni -1.65 -3.57 1.74", "Ni 1.82 -1.82 -3.47", "Ni 1.82 -1.82 3.48", "Ni 1.82 -3.56 -1.74", "Ni 3.56 -1.82 -1.74", "Ni 1.82 -3.56 1.74", "Ni 3.56 -1.82 1.74"], "highest_saddle": ["Mn 0.00 0.00 0.00", "Ni -1.72 -1.73 0.00", "Ni 0.07 1.68 -1.77", "Ni 0.07 1.68 1.77", "Ni 1.82 1.69 0.00", "Ni -1.65 -0.09 -1.89", "Ni -1.64 -0.09 1.89", "Ni 0.08 -1.81 -1.75", "Ni 0.08 -1.81 1.75", "Ni 1.83 -0.07 -1.74", "Ni 1.83 -0.07 1.74", "Ni 1.82 -1.80 0.00", "Ni -2.52 0.85 0.00", "Ni 0.06 3.36 0.00", "Ni 0.11 -0.07 -3.50", "Ni 0.11 -0.07 3.50", "Ni 0.07 -3.52 0.00", "Ni 3.58 -0.06 0.00", "Ni -1.66 3.38 -1.73", "Ni -1.66 3.38 1.73", "Ni -3.39 -1.78 -1.73", "Ni -3.39 -1.78 1.73", "Ni -1.64 1.69 -3.51", "Ni -1.64 1.69 3.51", "Ni 1.82 3.41 -1.73", "Ni 1.82 3.41 1.73", "Ni -3.43 1.69 -1.88", "Ni -3.43 1.69 1.88", "Ni 1.83 1.68 -3.47", "Ni 1.83 1.68 3.47", "Ni -1.66 -3.54 -1.72", "Ni -1.66 -3.54 1.72", "Ni -1.65 -1.84 -3.50", "Ni -1.65 -1.84 3.50", "Ni 3.58 1.67 -1.72", "Ni 3.58 1.67 1.72", "Ni 1.83 -1.81 -3.47", "Ni 1.83 -1.81 3.47", "Ni 1.82 -3.54 -1.73", "Ni 1.82 -3.54 1.73", "Ni 3.57 -1.80 -1.73", "Ni 3.57 -1.80 1.73"]}, "warnings_in_any_run_including_those_set_aside": {"cutoff_below_recommended": "The cutoff of 420 eV is below the recommended 500 eV.", "neb_electronic_states": "The barrier may be based on energies from two different electronic states."}, "run_times": ["a stretch of the search, which is many r²SCAN relaxations and elastic bands, in our DFT code, 2 runs (107 atoms): 1,755 to 6,302 s each on 32 vCPUs (AMD EPYC, Intel Xeon).", "r²SCAN single point, at the higher cutoff and on the finer mesh, in our DFT code, 5 runs (107 atoms): 189 to 233 s each on 16 vCPUs (AMD EPYC).", "r²SCAN single point, at the higher cutoff and on the finer mesh, in our DFT code, 10 runs (107 atoms): 864 to 2,085 s each on 32 vCPUs (AMD EPYC, Intel Xeon).", "r²SCAN relaxation and single point of a cell without the pair, in our DFT code, 3 runs (107 to 108 atoms): 285 to 460 s each on 16 vCPUs (AMD EPYC).", "r²SCAN relaxation and single point of a cell without the pair, in our DFT code, 6 runs (107 to 108 atoms): 862 to 1,675 s each on 32 vCPUs (AMD EPYC, Intel Xeon)."]}